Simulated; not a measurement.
{"series": "Ions by the loss of NEt2 from MH2(NEt2), in the gas", "what_changes": "the central atom, M", "about": "These values are gathered from the members' own records, and the series may have further members that aren't given here. A pair of members is compared in the methods that have both. The methods disagree on it if two put it in opposite orders, each by more than any stated margin, and it's otherwise too close to tell if one is within that margin. Signs are counted likewise. A percentage is null where the mean size is within the margin. Agreement between methods doesn't show that they're right.", "quantities": [{"quantity": "the threshold at 0 K of dissociative attachment, with the electron on what is lost, in eV", "methods_and_checks": ["A threshold is the least energy that an electron has to bring for the parts at rest, with no barrier or resonance calculated, and a negative one means that the step gives out energy. Single points in PySCF, in a triple-zeta basis with diffuse functions (quadruple zeta for CCSD(T)), on ωB97X-D3(BJ) structures, with a shared spin–orbit shift and, unless the value is vertical, zero-point energy. A member may never have been made. Each ion has the lowest form that any start reached. Other isomers weren't searched for, and may lie lower. Thresholds of attachment aren't checked against measurements."], "members": [{"member": "e⁻ + BH2(NEt2) → BH2 + NEt2⁻", "ωB97M-V": 4.97, "PBE0-D3(BJ)": 4.87, "r²SCAN-D4": 4.65, "B2GP-PLYP-D3(BJ)": 4.87, "CCSD(T)": 4.89}, {"member": "e⁻ + AlH2(NEt2) → AlH2 + NEt2⁻", "ωB97M-V": 3.39, "PBE0-D3(BJ)": 3.2, "r²SCAN-D4": 3.1, "B2GP-PLYP-D3(BJ)": 3.36, "CCSD(T)": 3.35}, {"member": "e⁻ + GaH2(NEt2) → GaH2 + NEt2⁻", "ωB97M-V": 2.69, "PBE0-D3(BJ)": 2.66, "r²SCAN-D4": 2.56, "B2GP-PLYP-D3(BJ)": 2.82, "CCSD(T)": 2.8}, {"member": "e⁻ + InH2(NEt2) → InH2 + NEt2⁻", "ωB97M-V": 1.99, "PBE0-D3(BJ)": 1.93, "r²SCAN-D4": 1.81, "B2GP-PLYP-D3(BJ)": 2.08, "CCSD(T)": 2.06}, {"member": "e⁻ + SiH2(NEt2) → SiH2 + NEt2⁻", "ωB97M-V": 2.14, "PBE0-D3(BJ)": 2.44, "r²SCAN-D4": 2.44, "B2GP-PLYP-D3(BJ)": 2.35, "CCSD(T)": 2.2}, {"member": "e⁻ + PH2(NEt2) → PH2 + NEt2⁻", "ωB97M-V": 2.11, "PBE0-D3(BJ)": 2.03, "r²SCAN-D4": 1.81, "B2GP-PLYP-D3(BJ)": 2.04, "CCSD(T)": 2.02}, {"member": "e⁻ + AsH2(NEt2) → AsH2 + NEt2⁻", "ωB97M-V": 1.52, "PBE0-D3(BJ)": 1.53, "r²SCAN-D4": 1.35, "B2GP-PLYP-D3(BJ)": 1.56, "CCSD(T)": 1.51}, {"member": "e⁻ + SbH2(NEt2) → SbH2 + NEt2⁻", "ωB97M-V": 1.3, "PBE0-D3(BJ)": 1.3, "r²SCAN-D4": 1.13, "B2GP-PLYP-D3(BJ)": 1.35, "CCSD(T)": 1.3}], "agreement": {"margin": 0.05, "all methods": {"on_each_member's_sign": {"agree": 8, "disagree": 0}, "on_each_pair's_order": {"agree": 26, "disagree": 0, "too_close_to_tell": 2}}, "PBE0-D3(BJ) against ωB97M-V": {"on_each_member's_sign": {"agree": 8, "disagree": 0}, "on_each_pair's_order": {"agree": 27, "disagree": 0, "too_close_to_tell": 1}, "mean_difference": -0.0187, "mean_absolute_difference_as_percent_of_the_mean_size": 3.8, "mean_absolute_difference_in_changes_between_members_as_percent_of_their_mean_size": 11.4}, "r²SCAN-D4 against ωB97M-V": {"on_each_member's_sign": {"agree": 8, "disagree": 0}, "on_each_pair's_order": {"agree": 26, "disagree": 0, "too_close_to_tell": 2}, "mean_difference": -0.157, "mean_absolute_difference_as_percent_of_the_mean_size": 9.2, "mean_absolute_difference_in_changes_between_members_as_percent_of_their_mean_size": 15.0}, "B2GP-PLYP-D3(BJ) against ωB97M-V": {"on_each_member's_sign": {"agree": 8, "disagree": 0}, "on_each_pair's_order": {"agree": 26, "disagree": 0, "too_close_to_tell": 2}, "mean_difference": 0.04, "mean_absolute_difference_as_percent_of_the_mean_size": 3.6, "mean_absolute_difference_in_changes_between_members_as_percent_of_their_mean_size": 9.5}, "CCSD(T) against ωB97M-V": {"on_each_member's_sign": {"agree": 8, "disagree": 0}, "on_each_pair's_order": {"agree": 26, "disagree": 0, "too_close_to_tell": 2}, "mean_difference": 0.0025, "mean_absolute_difference_as_percent_of_the_mean_size": 2.3, "mean_absolute_difference_in_changes_between_members_as_percent_of_their_mean_size": 6.6}}}, {"quantity": "the threshold at 0 K of dissociative ionisation, in eV", "methods_and_checks": ["A threshold is the least energy that an electron has to bring for the parts at rest, with no barrier or resonance calculated, and a negative one means that the step gives out energy. Single points in PySCF, in a triple-zeta basis with diffuse functions (quadruple zeta for CCSD(T)), on ωB97X-D3(BJ) structures, with a shared spin–orbit shift and, unless the value is vertical, zero-point energy. A member may never have been made. Each ion has the lowest form that any start reached. Other isomers weren't searched for, and may lie lower. The check that follows covers only the members that are marked as within it. On 16 measured thresholds of dissociative ionisation (of halomethanes, three hydrides and three carbonyls), ωB97M-V is off by a mean of 0.25 eV (2.1%), which passes the limit of 3% that was set beforehand, as do its trends."], "members": [{"member": "e⁻ + BH2(NEt2) → BH2⁺ + NEt2 + 2 e⁻", "ωB97M-V": 13.79, "PBE0-D3(BJ)": 13.87, "r²SCAN-D4": 13.79, "B2GP-PLYP-D3(BJ)": 13.75, "CCSD(T)": 13.84}, {"member": "e⁻ + AlH2(NEt2) → AlH2⁺ + NEt2 + 2 e⁻", "ωB97M-V": 11.02, "PBE0-D3(BJ)": 11.0, "r²SCAN-D4": 10.99, "B2GP-PLYP-D3(BJ)": 11.08, "CCSD(T)": 11.18}, {"member": "e⁻ + GaH2(NEt2) → GaH2⁺ + NEt2 + 2 e⁻", "ωB97M-V": 10.31, "PBE0-D3(BJ)": 10.28, "r²SCAN-D4": 10.32, "B2GP-PLYP-D3(BJ)": 10.44, "CCSD(T)": 10.54}, {"member": "e⁻ + InH2(NEt2) → InH2⁺ + NEt2 + 2 e⁻", "ωB97M-V": 9.31, "PBE0-D3(BJ)": 9.22, "r²SCAN-D4": 9.21, "B2GP-PLYP-D3(BJ)": 9.39, "CCSD(T)": 9.47}, {"member": "e⁻ + SiH2(NEt2) → SiH2⁺ + NEt2 + 2 e⁻", "ωB97M-V": 11.85, "PBE0-D3(BJ)": 11.95, "r²SCAN-D4": 11.91, "B2GP-PLYP-D3(BJ)": 11.92, "CCSD(T)": 12.04}, {"member": "e⁻ + PH2(NEt2) → PH2⁺ + NEt2 + 2 e⁻", "ωB97M-V": 12.45, "PBE0-D3(BJ)": 12.6, "r²SCAN-D4": 12.57, "B2GP-PLYP-D3(BJ)": 12.5, "CCSD(T)": 12.54}, {"member": "e⁻ + AsH2(NEt2) → AsH2⁺ + NEt2 + 2 e⁻", "ωB97M-V": 11.49, "PBE0-D3(BJ)": 11.6, "r²SCAN-D4": 11.62, "B2GP-PLYP-D3(BJ)": 11.57, "CCSD(T)": 11.59}, {"member": "e⁻ + SbH2(NEt2) → SbH2⁺ + NEt2 + 2 e⁻", "ωB97M-V": 10.59, "PBE0-D3(BJ)": 10.62, "r²SCAN-D4": 10.61, "B2GP-PLYP-D3(BJ)": 10.63, "CCSD(T)": 10.63}], "agreement": {"margin": 0.05, "all methods": {"on_each_member's_sign": {"agree": 8, "disagree": 0}, "on_each_pair's_order": {"agree": 28, "disagree": 0}}, "PBE0-D3(BJ) against ωB97M-V": {"on_each_member's_sign": {"agree": 8, "disagree": 0}, "on_each_pair's_order": {"agree": 28, "disagree": 0}, "mean_difference": 0.0412, "mean_absolute_difference_as_percent_of_the_mean_size": 0.7, "mean_absolute_difference_in_changes_between_members_as_percent_of_their_mean_size": 6.0}, "r²SCAN-D4 against ωB97M-V": {"on_each_member's_sign": {"agree": 8, "disagree": 0}, "on_each_pair's_order": {"agree": 28, "disagree": 0}, "mean_difference": 0.0263, "mean_absolute_difference_as_percent_of_the_mean_size": 0.5, "mean_absolute_difference_in_changes_between_members_as_percent_of_their_mean_size": 5.5}, "B2GP-PLYP-D3(BJ) against ωB97M-V": {"on_each_member's_sign": {"agree": 8, "disagree": 0}, "on_each_pair's_order": {"agree": 28, "disagree": 0}, "mean_difference": 0.0588, "mean_absolute_difference_as_percent_of_the_mean_size": 0.6, "mean_absolute_difference_in_changes_between_members_as_percent_of_their_mean_size": 3.2}, "CCSD(T) against ωB97M-V": {"on_each_member's_sign": {"agree": 8, "disagree": 0}, "on_each_pair's_order": {"agree": 28, "disagree": 0}, "mean_difference": 0.127, "mean_absolute_difference_as_percent_of_the_mean_size": 1.1, "mean_absolute_difference_in_changes_between_members_as_percent_of_their_mean_size": 5.0}}}, {"quantity": "the threshold at 0 K of dissociative attachment, with the electron on what remains, in eV", "methods_and_checks": ["A threshold is the least energy that an electron has to bring for the parts at rest, with no barrier or resonance calculated, and a negative one means that the step gives out energy. Single points in PySCF, in a triple-zeta basis with diffuse functions (quadruple zeta for CCSD(T)), on ωB97X-D3(BJ) structures, with a shared spin–orbit shift and, unless the value is vertical, zero-point energy. A member may never have been made. Each ion has the lowest form that any start reached. Other isomers weren't searched for, and may lie lower. Thresholds of attachment aren't checked against measurements."], "members": [{"member": "e⁻ + BH2(NEt2) → BH2⁻ + NEt2", "note": "The singlet of BH2⁻ lies too close to its triplet to be sure of its spin.", "ωB97M-V": 5.36, "PBE0-D3(BJ)": 5.04, "r²SCAN-D4": 4.76, "B2GP-PLYP-D3(BJ)": 5.4, "CCSD(T)": 5.36}, {"member": "e⁻ + AlH2(NEt2) → AlH2⁻ + NEt2", "ωB97M-V": 2.94, "PBE0-D3(BJ)": 2.78, "r²SCAN-D4": 2.77, "B2GP-PLYP-D3(BJ)": 3.1, "CCSD(T)": 2.96}, {"member": "e⁻ + GaH2(NEt2) → GaH2⁻ + NEt2", "ωB97M-V": 2.17, "PBE0-D3(BJ)": 2.12, "r²SCAN-D4": 2.06, "B2GP-PLYP-D3(BJ)": 2.41, "CCSD(T)": 2.34}, {"member": "e⁻ + InH2(NEt2) → InH2⁻ + NEt2", "ωB97M-V": 1.29, "PBE0-D3(BJ)": 1.19, "r²SCAN-D4": 1.1, "B2GP-PLYP-D3(BJ)": 1.42, "CCSD(T)": 1.38}, {"member": "e⁻ + SiH2(NEt2) → SiH2⁻ + NEt2", "ωB97M-V": 1.83, "PBE0-D3(BJ)": 1.78, "r²SCAN-D4": 1.66, "B2GP-PLYP-D3(BJ)": 1.99, "CCSD(T)": 1.86}, {"member": "e⁻ + PH2(NEt2) → PH2⁻ + NEt2", "ωB97M-V": 1.54, "PBE0-D3(BJ)": 1.47, "r²SCAN-D4": 1.29, "B2GP-PLYP-D3(BJ)": 1.6, "CCSD(T)": 1.54}, {"member": "e⁻ + AsH2(NEt2) → AsH2⁻ + NEt2", "ωB97M-V": 0.99, "PBE0-D3(BJ)": 0.94, "r²SCAN-D4": 0.79, "B2GP-PLYP-D3(BJ)": 1.1, "CCSD(T)": 1.02}, {"member": "e⁻ + SbH2(NEt2) → SbH2⁻ + NEt2", "ωB97M-V": 0.64, "PBE0-D3(BJ)": 0.58, "r²SCAN-D4": 0.46, "B2GP-PLYP-D3(BJ)": 0.77, "CCSD(T)": 0.7}], "agreement": {"margin": 0.05, "all methods": {"on_each_member's_sign": {"agree": 8, "disagree": 0}, "on_each_pair's_order": {"agree": 28, "disagree": 0}}, "PBE0-D3(BJ) against ωB97M-V": {"on_each_member's_sign": {"agree": 8, "disagree": 0}, "on_each_pair's_order": {"agree": 28, "disagree": 0}, "mean_difference": -0.108, "mean_absolute_difference_as_percent_of_the_mean_size": 5.1, "mean_absolute_difference_in_changes_between_members_as_percent_of_their_mean_size": 5.7}, "r²SCAN-D4 against ωB97M-V": {"on_each_member's_sign": {"agree": 8, "disagree": 0}, "on_each_pair's_order": {"agree": 28, "disagree": 0}, "mean_difference": -0.234, "mean_absolute_difference_as_percent_of_the_mean_size": 11.2, "mean_absolute_difference_in_changes_between_members_as_percent_of_their_mean_size": 8.6}, "B2GP-PLYP-D3(BJ) against ωB97M-V": {"on_each_member's_sign": {"agree": 8, "disagree": 0}, "on_each_pair's_order": {"agree": 28, "disagree": 0}, "mean_difference": 0.129, "mean_absolute_difference_as_percent_of_the_mean_size": 6.1, "mean_absolute_difference_in_changes_between_members_as_percent_of_their_mean_size": 4.5}, "CCSD(T) against ωB97M-V": {"on_each_member's_sign": {"agree": 8, "disagree": 0}, "on_each_pair's_order": {"agree": 28, "disagree": 0}, "mean_difference": 0.05, "mean_absolute_difference_as_percent_of_the_mean_size": 2.4, "mean_absolute_difference_in_changes_between_members_as_percent_of_their_mean_size": 3.8}}}]}